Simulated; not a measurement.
{"formula": "Ni6Cu5Zn", "space_group": "Immm", "property": "plasma frequency and Fermi velocity", "method": {"name": "r²SCAN", "program": "The DFT code and BoltzTraP2 26.3.1", "known_error": "In our tests on 28 metals, its plasma frequencies missed the measured ones by 13% in the median and were mostly too high, most of all in the magnets Fe and FeSn, at 1.7 and 2.6 times the measured."}, "notes": ["BoltzTraP2 interpolated the bands from 13883 irreducible k-points. The sums over the Fermi surface are at 300 K, without spin–orbit coupling. The plasma frequency is Drude's, unscreened. All electrons are taken to have one mean free path λ, which isn't calculated. Correlations that make electrons heavier are left out.", "These are the figures of the magnetic order that is given, and can change much with that order."], "caution": "The crystal's structure or ground state is in some doubt; see the notes after the results.", "structure": {"cell": {"a": 3.566, "b": 6.933, "c": 10.68}, "sites": [["Ni", "4g", 0, 0.2495, 0], ["Ni", "8l", 0, 0.2502, 0.3328], ["Cu", "2b", 0, 0.5, 0.5], ["Cu", "4i", 0, 0, 0.1662], ["Cu", "4j", 0.5, 0, 0.3312], ["Zn", "2c", 0.5, 0.5, 0]], "relaxed_in": "r²SCAN", "starting_structure": "a calculated one from the Alexandria database"}, "values": {"plasma_frequency_eV": 5.42, "rms_fermi_velocity_1e5_m_per_s": 4.07, "resistivity_times_mean_free_path_1e-16_ohm_m2": 7.91, "lowest_plasma_frequency_eV": 5.34, "highest_plasma_frequency_eV": 5.55, "resistivity_times_mean_free_path_along_best_axis_1e-16_ohm_m2": 7.34, "resistivity_times_mean_free_path_along_worst_axis_1e-16_ohm_m2": 8.38, "spin_polarisation_of_current_percent": 21}, "ground_state": {"method": "r²SCAN", "program": "dft", "energy_above_hull_meV_per_atom": 66, "magnetic_order": "ferromagnetic", "kind_of_order_is_decided_in_this_method": false}, "notes_on_the_results": {"notes": ["The plasma frequency is 5.55 eV along a, 5.39 along b and 5.34 along c, with a root mean square of 5.42.", "The resistivity times λ is 7.34 × 10⁻¹⁶ Ω m² along a, 8.09 along c and 8.38 along b, with a harmonic mean of 7.91.", "The mean plasma frequency is 4.21 eV for the majority spin and 3.42 eV for the minority spin, which add in squares. In these sums the two spins have 0.19 and 0.56 states per eV and atom, with root-mean-square velocities of 6.25 and 2.97 × 10⁵ m/s. With one relaxation time, the current's spin polarisation is 21%, in favour of the majority spin.", "The remaining notes are on the crystal's structure and ground state.", "The magnetic order is undecided, since the lowest states are too close to rank with confidence. DFT often gives a metal weak moments that the real one lacks, so this one's may not be real."]}, "run_times": {"this_property": ["r²SCAN single point with band energies, 67 runs (12 atoms, 768 k-points, spin-polarised): from 16 s (bands at 98 k-points) to 97 s (bands at 356 k-points) on 16 vCPUs, summing to 43 min.", "BoltzTraP2, band interpolation and Boltzmann transport, 4 runs (12 atoms, 24 bands): from 28 s (98 irreducible k-points) to 61 s (1,754 irreducible k-points) on 4 vCPUs (AMD EPYC), summing to 2.7 min.", "BoltzTraP2, band interpolation and Boltzmann transport, 2 runs (12 atoms, 24 bands): 1.9 min (4,847 irreducible k-points) and 14 min (13,883 irreducible k-points) on 32 vCPUs.", "Together these used 20 vCPU-hours."]}}